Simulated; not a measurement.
{"formula": "Ti2CrIr2CuAl2", "space_group": "P-4m2", "property": "electric field gradients and quadrupole couplings", "method": {"name": "r²SCAN", "program": "dft", "known_error": "These runs use the DFT code's usual PAW data, as the ground state did."}, "notes": ["The gradients are for atoms at rest. Vzz is the tensor's principal value of largest size. A coupling is the size of eQVzz/h, for the isotope's tabulated quadrupole moment Q (Stone, IAEA, INDC(NDS)-0833, 2021). A site's number counts its element's sites in the structure's order.", "Spin–orbit coupling is left out, which can move the gradients at and beside Ir. In our tests it moved some heavy elements' by next to nothing, and Bi's in Bi₂Se₃ by over half.", "The remaining notes are on the crystal's structure and ground state.", "r²SCAN can give a metal moments that are too large, or that the real one lacks, and can choose the wrong order."], "caution": "Some of these results are doubtful; see the notes after them.", "values": {"sites": {"Ti": {"Vzz_1e21_V_per_m2": 0.29, "asymmetry": 0.19, "isotope": "49Ti", "quadrupole_coupling_size_MHz": 1.76, "highest_NQR_line_MHz": 0.375}, "Cr": {"Vzz_1e21_V_per_m2": 0.55, "asymmetry": 0.58, "isotope": "53Cr", "quadrupole_coupling_size_MHz": 1.99, "highest_NQR_line_MHz": 1.05}, "Ir1": {"Vzz_1e21_V_per_m2": 0.87, "asymmetry": 0.38, "isotope": "191Ir", "quadrupole_coupling_size_MHz": 17.1, "highest_NQR_line_MHz": 8.76}, "Ir2": {"Vzz_1e21_V_per_m2": 0.91, "asymmetry": 0.29, "Vzz_axis": "at 31° to its shortest bond (to Al)", "isotope": "191Ir", "quadrupole_coupling_size_MHz": 18.0, "highest_NQR_line_MHz": 9.13}, "Cu": {"Vzz_1e21_V_per_m2": -1.06, "asymmetry": 0.06, "isotope": "63Cu", "quadrupole_coupling_size_MHz": 5.65, "highest_NQR_line_MHz": 2.83}, "Al": {"Vzz_1e21_V_per_m2": 0.72, "asymmetry": 0.97, "isotope": "27Al", "quadrupole_coupling_size_MHz": 2.54, "highest_NQR_line_MHz": 0.674}}}, "structure": {"cell": {"a": 4.288, "c": 6.089}, "sites": [["Ti", "2g", 0, 0.5, 0.252], ["Cr", "1a", 0, 0, 0], ["Ir", "1b", 0.5, 0.5, 0], ["Ir", "1d", 0, 0, 0.5], ["Cu", "1c", 0.5, 0.5, 0.5], ["Al", "2g", 0, 0.5, 0.7422]], "relaxed_in": "r²SCAN", "starting_structure": "a calculated one from the Open Quantum Materials Database"}, "ground_state": {"method": "r²SCAN", "program": "dft", "energy_above_hull_meV_per_atom": 0, "magnetic_order": "antiferromagnetic"}, "notes_on_the_results": {"notes": ["At Ir1, a coarser mesh of k-points changes the gradient by 7%.", "By Löwdin's projections in the DFT code, Ir1's d orbitals hold 8.05 electrons, and dxy + dx²−y² − (dxz + dyz)/2 − dz² is +0.04, with z along the axis of Vzz; Ir2's d orbitals hold 8.08 electrons, and dxy + dx²−y² − (dxz + dyz)/2 − dz² is +0.06, with z along the axis of Vzz. These counts move charge from anions to cations, so they compare only between sites with like neighbours, and to about 0.03 electron. A positive imbalance makes Vzz more positive, but uneven p orbitals, which aren't counted, often outweigh it.", "The gradient at Ir1 and Ir2 is less sure than the known error says.", "At Ti, Cr, Cu and Al, a coarser mesh of k-points may change the gradient by up to a quarter, or by 0.04 × 10²¹ V/m² where it is small.", "The gradients are those of the magnetic state, whose order, uneven filling of the orbitals or slight distortion can give a site a gradient or an asymmetry that the structure's symmetry forbids. Where it makes a site's atoms differ, the largest is given. Vzz runs from −0.41 to +0.87 at Ir1, from −0.19 to +0.29 at Ti, from −1.06 to −0.59 at Cu and from −0.68 to +0.72 at Al. An NQR line leaves out the hyperfine field of that order, which would split it.", "Where the asymmetry is near 1, Vzz's sign and axis say little.", "The remaining notes are on the crystal's structure and ground state.", "In its magnetic order, a distortion shifts atoms by up to 0.02 Å, which is averaged out in the structure that is given."]}, "run_times": {"this_property": ["r²SCAN single point with electric field gradients (32 atoms, 216 k-points, spin-polarised): 6.3 min on 16 vCPUs (Intel Xeon).", "r²SCAN single point with electric field gradients on a coarser k-mesh as a check (32 atoms, 120 k-points, spin-polarised): 2.7 min on 16 vCPUs (Intel Xeon).", "r²SCAN single point (32 atoms, 192 k-points, spin-polarised): 2.4 min on 16 vCPUs (AMD EPYC).", "Together these used 3.0 vCPU-hours."]}}